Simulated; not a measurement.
{"formula": "CaB2C6", "space_group": "Fmm2", "property": "orbital make-up of the electronic states", "method": {"name": "r²SCAN, with Löwdin's projections of the states", "program": "our DFT code", "known_error": "In our tests on 61 crystals, our DFT code and VASP agreed within 0.05 eV on a centre and 1 point on a share nine times in ten, but another choice of orbitals often changes a share by 10 to 60% of itself, and typically moves a centre by 0.1 eV, or by 0.3 for an early metal's d and 0.7 for a metal's p."}, "notes": ["Our DFT code projects the states on free atoms' orbitals, made orthogonal by Löwdin's method, and our own script averages over energy, so counts and shares are approximate.", "A shell's centre is the mean energy of the middle 80% of its filled states, over all its element's atoms, and its marks are the means around their 10% and 90% points. Its count includes its share of the bonds, so a formally empty shell has one too.", "Energies are from the valence-band top, and states are counted down to −17 eV. A shell may have gaps between its marks, so its centre is a mean and needn't be a level. Weight in a distant band can pull a mark far out, and the centre too.", "The shares of the highest filled and the lowest empty state are means over any states that are degenerate with them. Those within 0.3 eV can differ, since a flatter band nearby can outweigh that state.", "The rest of the states lies in shells that aren't named, such as most elements' outer s, or in no orbital, as between the atoms. Most metals' empty p shells aren't projected on, so their neighbours' counts and shares take in part of that weight.", "The empty d shell of Ca is projected on for the shares, and not for the counts.", "The d shell of Ca is wide enough to take in part of the neighbours' states, so its weight in the filled states can be too high."], "structure": {"cell": {"a": 5.145, "b": 8.849, "c": 9.01}, "sites": [["Ca", "4a", 0, 0, 0], ["B", "8c", 0, 0.2422, 0.336], ["C", "8b", 0.25, 0.25, 0.0841], ["C", "8b", 0.25, 0.25, 0.4234], ["C", "8c", 0, 0.2483, 0.1648]], "relaxed_in": "r²SCAN", "starting_structure": "a calculated one from the Materials Project"}, "values": {"filled_shells": {"B 2p": {"electrons_per_atom": 2.2, "centre_eV": -4.88, "lower_mark_eV": -12.3, "upper_mark_eV": -1.3}, "C 2p": {"electrons_per_atom": 3.2, "centre_eV": -5.37, "lower_mark_eV": -11.6, "upper_mark_eV": -1.5}}, "shares_within_0.3_eV_of_the_valence_band_top_percent": {"C 2p": 80, "Ca 3d": 11, "B 2p": 8, "the rest": 2}, "shares_within_0.3_eV_of_the_conduction_band_bottom_percent": {"C 2p": 51, "Ca 3d": 31, "B 2p": 15, "the rest": 4}, "shares_of_the_highest_filled_state_percent": {"C 2p": 87, "Ca 3d": 11, "the rest": 2}, "shares_of_the_lowest_empty_state_percent": {"C 2p": 44, "B 2p": 33, "Ca 3d": 22, "the rest": 1}}, "ground_state": {"method": "r²SCAN", "program": "our DFT code", "energy_above_hull_meV_per_atom": 42, "magnetic_order": "none"}, "notes_on_the_results": {"notes": ["The remaining notes are on the crystal's structure and ground state.", "At its size, the gap in r²SCAN is typically 20 to 40% too narrow, by our tests, and can be under half the real one."]}, "run_times": {"this_property": ["Our DFT code, r²SCAN single point with density of states, 2 runs (9 atoms, 8×8×8 k-mesh, 14×14×14 k-mesh for the density of states): 17 to 20 s each on 16 vCPUs (AMD EPYC).", "Of these, the runs added for the analysis of the shells (methods run: r²SCAN) used 4.5 vCPU-minutes.", "Of these, the runs added for the analysis of the band edges (methods run: r²SCAN) used 5.3 vCPU-minutes.", "A calculation may also rest on runs that weren't added for it."]}}